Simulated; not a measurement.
{"formula": "UCoSn", "space_group": "P-62m", "property": "plasma frequency and Fermi velocity", "method": {"name": "r²SCAN", "program": "The DFT code and BoltzTraP2 26.3.1", "known_error": "In our tests on 28 metals, its plasma frequencies missed the measured ones by 13% in the median and were mostly too high, most of all in the magnets Fe and FeSn, at 1.7 and 2.6 times the measured."}, "notes": ["BoltzTraP2 interpolated the bands from 252 irreducible k-points. The sums over the Fermi surface are at 300 K, without spin–orbit coupling. The plasma frequency is Drude's, unscreened. All electrons are taken to have one mean free path λ, which isn't calculated. Correlations that make electrons heavier are left out.", "In reality an actinide's 5f bands are much changed by spin–orbit coupling and by correlation, which are left out, so these figures are only a rough guide wherever those bands reach the Fermi level.", "These are the figures of the magnetic order that is given, and can change much with that order.", "The remaining notes are on the crystal's structure and ground state.", "A partly filled 5f shell has several states in r²SCAN, and a calculation can end in one that is up to 0.1 eV per atom above the lowest, with another gap and another ranking of the magnetic orders. In our tests, r²SCAN's volumes for metals with moments on uranium ran from 4% too small to 7% too large.", "DFT can miss strong correlation in the 5f bands of uranium, so the real states at the Fermi level may be quite different.", "r²SCAN can give a metal moments that are too large, or that the real one lacks, and can choose the wrong order."], "caution": "The crystal's structure or ground state is in some doubt; see the notes after the results.", "structure": {"cell": {"a": 7.156, "c": 3.988}, "sites": [["U", "3f", 0.4225, 0, 0], ["Co", "1a", 0, 0, 0], ["Co", "2d", "1/3", "2/3", 0.5], ["Sn", "3g", 0.7522, 0, 0.5]], "relaxed_in": "r²SCAN", "starting_structure": "a calculated one from the Materials Project"}, "values": {"plasma_frequency_eV": 1.93, "rms_fermi_velocity_1e5_m_per_s": 2.53, "resistivity_times_mean_free_path_1e-16_ohm_m2": 38.2, "lowest_plasma_frequency_eV": 1.62, "highest_plasma_frequency_eV": 2.44, "resistivity_times_mean_free_path_along_best_axis_1e-16_ohm_m2": 26.6, "resistivity_times_mean_free_path_along_worst_axis_1e-16_ohm_m2": 48.8, "spin_polarisation_of_current_percent": -27}, "ground_state": {"method": "r²SCAN", "program": "dft", "energy_above_hull_meV_per_atom": 0, "magnetic_order": "ferrimagnetic"}, "notes_on_the_results": {"notes": ["The plasma frequency is 1.62 eV in the ab plane and 2.44 along c, with a root mean square of 1.93.", "The resistivity times λ is 48.8 × 10⁻¹⁶ Ω m² in the ab plane and 26.6 along c, with a harmonic mean of 38.2.", "The mean plasma frequency is 1.17 eV for the majority spin and 1.54 eV for the minority spin, which add in squares. In these sums the two spins have 0.34 and 0.10 states per eV and atom, with root-mean-square velocities of 1.74 and 4.23 × 10⁵ m/s. With one relaxation time, the current's spin polarisation is 27%, in favour of the minority spin.", "The remaining notes are on the crystal's structure and ground state.", "Learned potentials relaxed some other structures of this formula and put them higher, and DFT didn't calculate them, so one may still be lower.", "The ground state's moments on uranium are the spins alone, without the orbital moments that spin–orbit coupling brings. The real moments on uranium, and their order, may be quite different, and in many such metals they vanish."]}, "run_times": {"this_property": ["r²SCAN single point with band energies, 5 runs (9 atoms, 637 k-points, spin-polarised): from 81 s (bands at 56 k-points) to 2.2 min (bands at 320 k-points) on 16 vCPUs (AMD EPYC), summing to 8.8 min.", "BoltzTraP2, band interpolation and Boltzmann transport, 3 runs (9 atoms, 16 bands): from 5 s (56 irreducible k-points) to 6 s (252 irreducible k-points) on 4 vCPUs (Intel Xeon), summing to 17 s.", "Together these used 2.4 vCPU-hours."]}}